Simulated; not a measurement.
{"formula": "MgTe", "space_group": "P6_3mc", "property": "Raman spectrum", "method": {"name": "harmonic modes at Γ, from force constants by displacements in r²SCAN+rVV10, and Born charges and Raman tensors by perturbation theory in r²SCAN, with Placzek's formula for a powder's areas at 532 nm and 300 K, off resonance", "program": "The DFT code, with our own scripts for the modes, their symmetries and their areas", "known_error": "In our tests on 40 insulators, half of 110 measured Raman lines were met within 1.4%, and nine in ten within 7%; the line of largest area was the one that is measured strongest in 8 of 10 crystals (whose spectra we took from memory), and no efficiency was set against a measured one."}, "notes": ["Strongest means of largest area. Widths aren't calculated, and a narrow line may stand taller.", "Stability away from Γ wasn't calculated.", "The values leave out spin–orbit coupling.", "The remaining notes are on the crystal's structure and ground state.", "The gap in r²SCAN+rVV10 is typically 20 to 30% too narrow, by our tests.", "With spin–orbit coupling a gap in r²SCAN+rVV10 is usually too narrow, so it needn't be nearer the real one than the gap without."], "caution": "Some of these results are doubtful; see the notes after them.", "structure": {"cell": {"a": 4.559, "c": 7.426}, "sites": [["Mg", "2b", "1/3", "2/3", 0], ["Te", "2b", "1/3", "2/3", 0.3762]], "relaxed_in": "r²SCAN+rVV10", "starting_structure": "a measured one from the Crystallography Open Database"}, "values": {"lines_allowed_by_symmetry": 4, "strongest_line_cm-1": 238, "strongest_line_percent_of_area": 63, "strongest_line_efficiency_1e-9_per_cm_per_sr": 16, "total_efficiency_1e-9_per_cm_per_sr": 26, "lines": [{"frequency_cm-1": 40, "symmetry": "E2", "area_percent_of_strongest": null, "kinetic_energy_and_motion": "Te 84%, Mg 16%"}, {"frequency_cm-1": 238, "symmetry": "A1", "area_percent_of_strongest": 100, "kinetic_energy_and_motion": "Mg 84%, Te 16%; stretches Mg–Te"}, {"frequency_cm-1": 238, "symmetry": "E2", "area_percent_of_strongest": 22, "kinetic_energy_and_motion": "Mg 84%, Te 16%; stretches Mg–Te"}, {"frequency_cm-1": 243, "symmetry": "E1", "area_percent_of_strongest": 37, "kinetic_energy_and_motion": "Mg 84%, Te 16%; stretches Mg–Te"}], "optical_modes_by_where_symmetry_allows_them": {"Raman": "2E2", "Raman and infrared": "A1 + E1", "neither Raman nor infrared": "2B1"}, "mean_electronic_permittivity": 4.96}, "ground_state": {"method": "r²SCAN+rVV10", "program": "dft", "energy_above_hull_meV_per_atom": 0, "magnetic_order": "none"}, "notes_on_the_results": {"notes": ["Its lines under 50 cm⁻¹ aren't counted among the strongest, in the shares or in the efficiencies. They lie close to the laser's own line, and their areas go nearly as the inverse square of an unsure frequency. As calculated, and in percent of the strongest line above 50 cm⁻¹, the area is 64 at 40 cm⁻¹.", "The Raman tensors hadn't quite settled with the k-points and the real-space grids. The DFT code bounds their error by 20% of the largest entry, and a strength goes as their square.", "Polar modes are given at their transverse frequencies, with only the Raman area that is scattered near those. Their longitudinal and oblique waves scatter at other frequencies, up to 291 cm⁻¹, and are left out of the lines, the total and the shares."]}, "run_times": {"this_property": ["r²SCAN+rVV10 finite-difference Γ-point phonons with their ground state (4 atoms, 75 k-points): 57 s on 4 vCPUs (AMD EPYC).", "r²SCAN DFPT permittivity and Born charges with their ground state (4 atoms, 75 k-points, 600-point k-mesh for the field's response in a reduced basis): 2.5 min on 4 vCPUs (Intel Xeon).", "r²SCAN DFPT Raman tensors and χ⁽²⁾ with their ground state, 2 runs (4 atoms, 600-point k-mesh for the field's response in a reduced basis): 3.6 min (75 k-points) and 6.4 min (48 k-points) on 16 vCPUs.", "Together these used 2.9 vCPU-hours."]}}